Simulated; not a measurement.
{"material": "amorphous Sm₀.₉Ti₀.₁O₁.₃₃N₀.₁₅ on 4H-SiC", "family": "amorphous insulators on GaN and silicon carbide", "design": {"channel": "4H-SiC", "host": "Sm", "guest": "Ti", "share": 0.1, "nitrogen": 0.1}, "what": "one periodic stack of partly crystallised Sm₀.₉Ti₀.₁O₁.₃₃N₀.₁₅ and 4H-SiC(0001), with two interfaces", "formula": "Sm33Ti4C120H24N7O59Si120", "method": "Quenched from the melt with the learned potential PET-MAD, and partly relaxed in r²SCAN (our DFT code) with the channel's inner planes held. The barriers use this stack's line-up, HSE06 edges for the channel, and dielectric-dependent PBE0 edges for the vibrating glass. The channel is two mirrored halves, whose backs are capped with hydrogen and face each other across a gap.", "check_against_measurements": {"summary": "Barriers for holes were compared with 18 photoemission values from three groups, mostly of simple oxides on GaN. A change of insulator within one group's values was 0.63 eV off, against 1.03 eV for predicting no change, but among the metal oxides alone it was hardly better than predicting no change. Barriers for electrons failed the same check (1.6 eV off, no better than no change), and oxynitrides, the interface's own dipole and the other properties are unchecked.", "properties": {"barrier for holes": {"bar": "missed, with an error in a change of 0.63 eV, where 0.5 was allowed and predicting no change gives 1.03", "least_change_taken_as_resolved": "0.65 eV"}}, "failed": {"barrier for electrons": "an error in a change of 1.63 eV, against a bar of 0.50 and 1.60 for predicting no change"}}, "known_limit": "Against 12 measured cases on GaN and SiC, ten of this method's conduction edges were within about 0.8 eV, as often high as low. MgO's was about 3 eV too low, and that of an oxide of Al and Ti 1.5 eV too high. So a change in the barrier for electrons between insulators was no better than predicting none. Where our DFT code holds a lanthanide's 4f shell in the core, it uses pslibrary's PAW files with an added f projector. That projector was set by agreement with VASP, so a repeat in VASP isn't wholly independent.", "caveats": ["The learned potential treated Sm as Y. DFT has Sm with its 4f shell in the core, so the edges leave out any 4f levels.", "By our own rule, a cell is partly crystallised if its cations' strongest Bragg peak is over half a perfect crystal's. Glassy ones have 0.15 to 0.4 of it, and some lie between.", "The hybrid's gaps of these glasses can miss those of real films by about 2 eV either way. Silica's is 9.9 eV against a measured 8.9 (Afanas'ev and Stesmans, 2000), and MgO's barriers on GaN are 2.3 eV for holes and 0.1 for electrons, against a measured 1.2 and 2.8 (Supardan and colleagues, 2019)."], "caution": "Some of these results are doubtful; see the notes after them.", "quench_ps": 13.8, "partly_crystallised": true, "strongest_bragg_peak_of_the_cations": 0.639, "barriers_ev": {"electrons": -0.234, "holes": 1.084}, "r2scan_gap_at_one_k_point_ev": 1.919, "largest_force_left_ev_angstrom": 0.5, "structure_from_learned_potential": {"lattice_angstrom": [[9.228, 5.328, 0.0], [-9.228, 5.328, 0.0], [0.0, 0.0, 45.075]], "sites_fractional": [["Si", 0.9992, 0.5034, 0.6074], ["Si", 0.1651, 0.8312, 0.6094], ["Si", 0.0047, 0.0023, 0.6091], ["Si", 0.1716, 0.3341, 0.607], ["Si", 0.3263, 0.6651, 0.6073], ["Si", 0.3376, 0.1641, 0.6085], ["Si", 0.4977, 0.505, 0.6082], ["Si", 0.6639, 0.8343, 0.6073], ["Si", 0.5074, 0.0043, 0.6081], ["Si", 0.6677, 0.3387, 0.6086], ["Si", 0.8317, 0.6688, 0.61], ["Si", 0.8428, 0.1688, 0.608], ["C", 0.1637, 0.6682, 0.5933], ["C", 0.3353, 0.9974, 0.5948], ["C", 0.1702, 0.1661, 0.5942], ["C", 0.3332, 0.5023, 0.5932], ["C", 0.4975, 0.8334, 0.594], ["C", 0.4999, 0.3359, 0.5949], ["C", 0.6671, 0.6684, 0.5944], ["C", 0.8359, 0.9997, 0.5944], ["C", 0.6732, 0.1721, 0.5949], ["C", 0.8325, 0.5036, 0.5944], ["C", 1.0, 0.8337, 0.5955], ["C", 0.0044, 0.3371, 0.5941], ["Si", 0.1661, 0.6672, 0.5519], ["Si", 0.3333, 0.999, 0.5525], ["Si", 0.1672, 0.1661, 0.5523], ["Si", 0.3333, 0.5004, 0.5518], ["Si", 0.4992, 0.8333, 0.5521], ["Si", 0.4998, 0.3338, 0.5526], ["Si", 0.6671, 0.6668, 0.5524], ["Si", 0.8339, 0.9998, 0.5523], ["Si", 0.6679, 0.1678, 0.5525], ["Si", 0.8329, 0.5008, 0.5524], ["Si", 0.9997, 0.8331, 0.5528], ["Si", 0.0006, 0.3341, 0.5521], ["C", 0.1667, 0.5, 0.5383], ["C", 0.3333, 0.8333, 0.5383], ["C", 0.1667, 1.0, 0.5383], ["C", 0.3333, 0.3333, 0.5383], ["C", 0.5, 0.6667, 0.5383], ["C", 0.5, 0.1667, 0.5383], ["C", 0.6667, 0.5, 0.5383], ["C", 0.8333, 0.8333, 0.5383], ["C", 0.6667, 1.0, 0.5383], ["C", 0.8333, 0.3333, 0.5383], ["C", 0.0, 0.6667, 0.5383], ["C", 0.0, 0.1667, 0.5383], ["Si", 0.1667, 0.5, 0.4962], ["Si", 0.3333, 0.8333, 0.4962], ["Si", 0.1667, 1.0, 0.4962], ["Si", 0.3333, 0.3333, 0.4962], ["Si", 0.5, 0.6667, 0.4962], ["Si", 0.5, 0.1667, 0.4962], ["Si", 0.6667, 0.5, 0.4962], ["Si", 0.8333, 0.8333, 0.4962], ["Si", 0.6667, 1.0, 0.4962], ["Si", 0.8333, 0.3333, 0.4962], ["Si", 0.0, 0.6667, 0.4962], ["Si", 0.0, 0.1667, 0.4962], ["C", 0.1667, 0.6667, 0.4823], ["C", 0.3333, 0.0, 0.4823], ["C", 0.1667, 0.1667, 0.4823], ["C", 0.3333, 0.5, 0.4823], ["C", 0.5, 0.8333, 0.4823], ["C", 0.5, 0.3333, 0.4823], ["C", 0.6667, 0.6667, 0.4823], ["C", 0.8333, 0.0, 0.4823], ["C", 0.6667, 0.1667, 0.4823], ["C", 0.8333, 0.5, 0.4823], ["C", 0.0, 0.8333, 0.4823], ["C", 0.0, 0.3333, 0.4823], ["Si", 0.1667, 0.6667, 0.4404], ["Si", 0.3333, 0.0, 0.4404], ["Si", 0.1667, 0.1667, 0.4404], ["Si", 0.3333, 0.5, 0.4404], ["Si", 0.5, 0.8333, 0.4404], ["Si", 0.5, 0.3333, 0.4404], ["Si", 0.6667, 0.6667, 0.4404], ["Si", 0.8333, 0.0, 0.4404], ["Si", 0.6667, 0.1667, 0.4404], ["Si", 0.8333, 0.5, 0.4404], ["Si", 0.0, 0.8333, 0.4404], ["Si", 0.0, 0.3333, 0.4404], ["C", 1.0, 0.5, 0.4265], ["C", 0.1667, 0.8333, 0.4265], ["C", 0.0, 0.0, 0.4265], ["C", 0.1667, 0.3333, 0.4265], ["C", 0.3333, 0.6667, 0.4265], ["C", 0.3333, 0.1667, 0.4265], ["C", 0.5, 0.5, 0.4265], ["C", 0.6667, 0.8333, 0.4265], ["C", 0.5, 1.0, 0.4265], ["C", 0.6667, 0.3333, 0.4265], ["C", 0.8333, 0.6667, 0.4265], ["C", 0.8333, 0.1667, 0.4265], ["Si", 1.0, 0.5, 0.3845], ["Si", 0.1667, 0.8333, 0.3845], ["Si", 0.0, 0.0, 0.3845], ["Si", 0.1667, 0.3333, 0.3845], ["Si", 0.3333, 0.6667, 0.3845], ["Si", 0.3333, 0.1667, 0.3845], ["Si", 0.5, 0.5, 0.3845], ["Si", 0.6667, 0.8333, 0.3845], ["Si", 0.5, 1.0, 0.3845], ["Si", 0.6667, 0.3333, 0.3845], ["Si", 0.8333, 0.6667, 0.3845], ["Si", 0.8333, 0.1667, 0.3845], ["C", 0.1667, 0.6667, 0.3705], ["C", 0.3333, 0.0, 0.3705], ["C", 0.1667, 0.1667, 0.3705], ["C", 0.3333, 0.5, 0.3705], ["C", 0.5, 0.8333, 0.3705], ["C", 0.5, 0.3333, 0.3705], ["C", 0.6667, 0.6667, 0.3705], ["C", 0.8333, 0.0, 0.3705], ["C", 0.6667, 0.1667, 0.3705], ["C", 0.8333, 0.5, 0.3705], ["C", 0.0, 0.8333, 0.3705], ["C", 0.0, 0.3333, 0.3705], ["H", 0.1667, 0.6667, 0.3468], ["H", 0.3333, 0.0, 0.3468], ["H", 0.1667, 0.1667, 0.3468], ["H", 0.3333, 0.5, 0.3468], ["H", 0.5, 0.8333, 0.3468], ["H", 0.5, 0.3333, 0.3468], ["H", 0.6667, 0.6667, 0.3468], ["H", 0.8333, 0.0, 0.3468], ["H", 0.6667, 0.1667, 0.3468], ["H", 0.8333, 0.5, 0.3468], ["H", 0.0, 0.8333, 0.3468], ["H", 0.0, 0.3333, 0.3468], ["Si", 0.9984, 0.5036, 0.998], ["Si", 0.1646, 0.8547, 0.0015], ["Si", 0.0182, 0.0014, 0.002], ["Si", 0.1688, 0.3319, 0.0009], ["Si", 0.3334, 0.6717, 0.9976], ["Si", 0.3126, 0.1488, 0.0024], ["Si", 0.4929, 0.499, 0.9994], ["Si", 0.6693, 0.8336, 0.9981], ["Si", 0.5019, 0.0016, 0.9999], ["Si", 0.6587, 0.3295, 0.9987], ["Si", 0.8248, 0.6621, 0.999], ["Si", 0.8385, 0.1695, 0.9979], ["C", 0.1657, 0.6759, 0.0111], ["C", 0.3383, 0.0004, 0.016], ["C", 0.1655, 0.1709, 0.0177], ["C", 0.3301, 0.5043, 0.0136], ["C", 0.5016, 0.8346, 0.0127], ["C", 0.4895, 0.3264, 0.0122], ["C", 0.6624, 0.6644, 0.0136], ["C", 0.8411, 0.0019, 0.0114], ["C", 0.6688, 0.1674, 0.0129], ["C", 0.8282, 0.4969, 0.0125], ["C", 0.99, 0.8256, 0.0155], ["C", 0.002, 0.3379, 0.0127], ["Si", 0.1665, 0.6686, 0.0549], ["Si", 0.3347, 1.0, 0.0571], ["Si", 0.1665, 0.1678, 0.0579], ["Si", 0.333, 0.5014, 0.0555], ["Si", 0.5002, 0.8331, 0.0551], ["Si", 0.4979, 0.3318, 0.0553], ["Si", 0.666, 0.6665, 0.0554], ["Si", 0.8351, 0.0005, 0.0549], ["Si", 0.6674, 0.1671, 0.0553], ["Si", 0.8324, 0.4991, 0.0551], ["Si", 0.9976, 0.8313, 0.0568], ["Si", 0.0, 0.3342, 0.0552], ["C", 0.1667, 0.5, 0.0697], ["C", 0.3333, 0.8333, 0.0697], ["C", 0.1667, 1.0, 0.0697], ["C", 0.3333, 0.3333, 0.0697], ["C", 0.5, 0.6667, 0.0697], ["C", 0.5, 0.1667, 0.0697], ["C", 0.6667, 0.5, 0.0697], ["C", 0.8333, 0.8333, 0.0697], ["C", 0.6667, 1.0, 0.0697], ["C", 0.8333, 0.3333, 0.0697], ["C", 0.0, 0.6667, 0.0697], ["C", 0.0, 0.1667, 0.0697], ["Si", 0.1667, 0.5, 0.1117], ["Si", 0.3333, 0.8333, 0.1117], ["Si", 0.1667, 1.0, 0.1117], ["Si", 0.3333, 0.3333, 0.1117], ["Si", 0.5, 0.6667, 0.1117], ["Si", 0.5, 0.1667, 0.1117], ["Si", 0.6667, 0.5, 0.1117], ["Si", 0.8333, 0.8333, 0.1117], ["Si", 0.6667, 1.0, 0.1117], ["Si", 0.8333, 0.3333, 0.1117], ["Si", 0.0, 0.6667, 0.1117], ["Si", 0.0, 0.1667, 0.1117], ["C", 0.1667, 0.6667, 0.1257], ["C", 0.3333, 0.0, 0.1257], ["C", 0.1667, 0.1667, 0.1257], ["C", 0.3333, 0.5, 0.1257], ["C", 0.5, 0.8333, 0.1257], ["C", 0.5, 0.3333, 0.1257], ["C", 0.6667, 0.6667, 0.1257], ["C", 0.8333, 0.0, 0.1257], ["C", 0.6667, 0.1667, 0.1257], ["C", 0.8333, 0.5, 0.1257], ["C", 0.0, 0.8333, 0.1257], ["C", 0.0, 0.3333, 0.1257], ["Si", 0.1667, 0.6667, 0.1676], ["Si", 0.3333, 0.0, 0.1676], ["Si", 0.1667, 0.1667, 0.1676], ["Si", 0.3333, 0.5, 0.1676], ["Si", 0.5, 0.8333, 0.1676], ["Si", 0.5, 0.3333, 0.1676], ["Si", 0.6667, 0.6667, 0.1676], ["Si", 0.8333, 0.0, 0.1676], ["Si", 0.6667, 0.1667, 0.1676], ["Si", 0.8333, 0.5, 0.1676], ["Si", 0.0, 0.8333, 0.1676], ["Si", 0.0, 0.3333, 0.1676], ["C", 1.0, 0.5, 0.1814], ["C", 0.1667, 0.8333, 0.1814], ["C", 0.0, 0.0, 0.1814], ["C", 0.1667, 0.3333, 0.1814], ["C", 0.3333, 0.6667, 0.1814], ["C", 0.3333, 0.1667, 0.1814], ["C", 0.5, 0.5, 0.1814], ["C", 0.6667, 0.8333, 0.1814], ["C", 0.5, 1.0, 0.1814], ["C", 0.6667, 0.3333, 0.1814], ["C", 0.8333, 0.6667, 0.1814], ["C", 0.8333, 0.1667, 0.1814], ["Si", 1.0, 0.5, 0.2234], ["Si", 0.1667, 0.8333, 0.2234], ["Si", 0.0, 0.0, 0.2234], ["Si", 0.1667, 0.3333, 0.2234], ["Si", 0.3333, 0.6667, 0.2234], ["Si", 0.3333, 0.1667, 0.2234], ["Si", 0.5, 0.5, 0.2234], ["Si", 0.6667, 0.8333, 0.2234], ["Si", 0.5, 1.0, 0.2234], ["Si", 0.6667, 0.3333, 0.2234], ["Si", 0.8333, 0.6667, 0.2234], ["Si", 0.8333, 0.1667, 0.2234], ["C", 0.1667, 0.6667, 0.2374], ["C", 0.3333, 0.0, 0.2374], ["C", 0.1667, 0.1667, 0.2374], ["C", 0.3333, 0.5, 0.2374], ["C", 0.5, 0.8333, 0.2374], ["C", 0.5, 0.3333, 0.2374], ["C", 0.6667, 0.6667, 0.2374], ["C", 0.8333, 0.0, 0.2374], ["C", 0.6667, 0.1667, 0.2374], ["C", 0.8333, 0.5, 0.2374], ["C", 0.0, 0.8333, 0.2374], ["C", 0.0, 0.3333, 0.2374], ["H", 0.1667, 0.6667, 0.2612], ["H", 0.3333, 0.0, 0.2612], ["H", 0.1667, 0.1667, 0.2612], ["H", 0.3333, 0.5, 0.2612], ["H", 0.5, 0.8333, 0.2612], ["H", 0.5, 0.3333, 0.2612], ["H", 0.6667, 0.6667, 0.2612], ["H", 0.8333, 0.0, 0.2612], ["H", 0.6667, 0.1667, 0.2612], ["H", 0.8333, 0.5, 0.2612], ["H", 0.0, 0.8333, 0.2612], ["H", 0.0, 0.3333, 0.2612], ["Ti", 0.1239, 0.9409, 0.7359], ["O", 0.1326, 0.7765, 0.7176], ["N", 0.2415, 0.4907, 0.8554], ["Sm", 0.7924, 0.4241, 0.8649], ["Sm", 0.0966, 0.4236, 0.6744], ["Sm", 0.6181, 0.4846, 0.6771], ["Sm", 0.1765, 0.1255, 0.8008], ["O", 0.1591, 0.8216, 0.6464], ["O", 0.6003, 0.9535, 0.9099], ["O", 0.2655, 0.0545, 0.705], ["O", 0.0887, 0.2559, 0.7063], ["O", 0.6531, 0.709, 0.697], ["O", 0.7094, 0.8985, 0.758], ["O", 0.6268, 0.2027, 0.8869], ["O", 0.0934, 0.8926, 0.7764], ["O", 0.6319, 0.1597, 0.8182], ["Sm", 0.8245, 0.9249, 0.6755], ["Sm", 0.9841, 0.6823, 0.8017], ["Ti", 0.5915, 0.0325, 0.7318], ["O", 0.3261, 0.6716, 0.9609], ["O", 0.5901, 0.4014, 0.8486], ["Sm", 0.9812, 0.677, 0.9289], ["O", 0.8261, 0.6626, 0.9626], ["Sm", 0.7526, 0.7256, 0.7395], ["O", 0.6075, 0.6359, 0.8983], ["Sm", 0.4267, 0.9405, 0.8069], ["Sm", 0.977, 0.6491, 0.6794], ["O", 0.4579, 0.8656, 0.7032], ["Sm", 0.3479, 0.958, 0.6744], ["O", 0.9965, 0.5106, 0.6436], ["Sm", 0.3034, 0.7376, 0.7394], ["O", 0.7636, 0.0548, 0.7031], ["O", 0.1448, 0.0941, 0.8541], ["O", 0.7947, 0.5734, 0.7134], ["Sm", 0.8546, 0.2543, 0.8007], ["O", 0.6029, 0.8769, 0.8202], ["Sm", 0.4647, 0.6926, 0.6754], ["O", 0.7664, 0.1816, 0.7552], ["O", 0.0864, 0.2591, 0.9107], ["Sm", 0.968, 0.882, 0.8656], ["O", 0.3531, 0.3597, 0.81], ["O", 0.2963, 0.0087, 0.9115], ["Sm", 0.3977, 0.1281, 0.8706], ["O", 0.3946, 0.3123, 0.9007], ["Sm", 0.2735, 0.3985, 0.7371], ["Sm", 0.6593, 0.0337, 0.8616], ["Sm", 0.7246, 0.2068, 0.672], ["O", 0.1813, 0.33, 0.6432], ["O", 0.174, 0.6637, 0.9094], ["Sm", 0.377, 0.8598, 0.9262], ["O", 0.0069, 0.5108, 0.9612], ["O", 0.6448, 0.3248, 0.9621], ["O", 0.5274, 0.0192, 0.6445], ["O", 0.8269, 0.6677, 0.6472], ["Sm", 0.182, 0.1245, 0.9286], ["O", 0.8477, 0.4537, 0.7872], ["O", 0.3431, 0.1487, 0.6446], ["O", 0.9744, 0.8838, 0.9134], ["O", 0.8647, 0.1691, 0.6441], ["Sm", 0.2574, 0.5029, 0.8037], ["O", 0.088, 0.3239, 0.7753], ["Ti", 0.7465, 0.8832, 0.7968], ["N", 0.9788, 0.6766, 0.8511], ["Sm", 0.9262, 0.1157, 0.7402], ["Sm", 0.6779, 0.1737, 0.9345], ["O", 0.668, 0.3487, 0.6453], ["O", 0.2401, 0.1606, 0.7525], ["Ti", 0.4271, 0.2213, 0.7279], ["Sm", 0.4491, 0.4824, 0.866], ["O", 0.8847, 0.2807, 0.8502], ["O", 0.2681, 0.5621, 0.7051], ["O", 0.3036, 0.6525, 0.6431], ["Sm", 0.201, 0.6853, 0.8595], ["Sm", 0.2055, 0.183, 0.6748], ["O", 0.3707, 0.5994, 0.763], ["O", 0.807, 0.4914, 0.9098], ["O", 0.9045, 0.4071, 0.6974], ["O", 0.4937, 0.5212, 0.6444], ["O", 0.8296, 0.9782, 0.8725], ["Sm", 0.5992, 0.466, 0.9298], ["O", 0.0149, 0.0087, 0.6459], ["O", 0.2118, 0.6994, 0.8069], ["O", 0.3971, 0.9108, 0.8598], ["Sm", 0.5407, 0.3125, 0.8043], ["O", 0.8403, 0.1761, 0.9618], ["N", 0.5751, 0.1834, 0.7107], ["Sm", 0.7364, 0.8522, 0.918], ["O", 0.6733, 0.8367, 0.9627], ["O", 0.7845, 0.7324, 0.7925], ["Sm", 0.1581, 0.4639, 0.9357], ["O", 0.3563, 0.1002, 0.817], ["O", 0.4922, 0.0091, 0.9635], ["Sm", 0.0618, 0.2493, 0.8653], ["O", 0.9175, 0.0585, 0.8014], ["O", 0.6518, 0.8341, 0.6434], ["O", 0.4875, 0.4979, 0.9639], ["N", 0.9548, 0.9224, 0.7211], ["O", 0.5612, 0.3527, 0.7565], ["N", 0.4121, 0.3524, 0.7043], ["Sm", 0.7727, 0.3836, 0.7387], ["N", 0.4414, 0.9615, 0.7577], ["O", 0.178, 0.3081, 0.9653], ["N", 0.1641, 0.0062, 0.9748]]}, "structure_after_r2scan": {"lattice_angstrom": [[9.228, 5.328, 0.0], [-9.228, 5.328, 0.0], [0.0, 0.0, 45.075]], "sites_fractional": [["Si", 0.9973, 0.5025, 0.6064], ["Si", 0.1627, 0.8298, 0.6079], ["Si", 0.003, 0.9992, 0.6076], ["Si", 0.1722, 0.3316, 0.6066], ["Si", 0.3241, 0.663, 0.6065], ["Si", 0.3369, 0.1634, 0.6084], ["Si", 0.4972, 0.5043, 0.6076], ["Si", 0.663, 0.8325, 0.6064], ["Si", 0.507, 0.0021, 0.6072], ["Si", 0.6673, 0.3369, 0.6071], ["Si", 0.8307, 0.668, 0.6089], ["Si", 0.8447, 0.167, 0.6073], ["C", 0.1627, 0.667, 0.5926], ["C", 0.3348, 0.9968, 0.5946], ["C", 0.1696, 0.1641, 0.5937], ["C", 0.3325, 0.501, 0.5929], ["C", 0.4961, 0.8312, 0.5935], ["C", 0.4989, 0.3348, 0.5946], ["C", 0.6663, 0.6673, 0.5938], ["C", 0.8346, 0.9976, 0.5936], ["C", 0.6736, 0.1703, 0.5944], ["C", 0.8313, 0.5026, 0.5935], ["C", 0.9985, 0.8317, 0.5942], ["C", 0.0052, 0.3366, 0.5939], ["Si", 0.1659, 0.6669, 0.5515], ["Si", 0.3333, 0.999, 0.5524], ["Si", 0.1674, 0.1659, 0.552], ["Si", 0.3332, 0.5002, 0.5517], ["Si", 0.4988, 0.8326, 0.5519], ["Si", 0.4994, 0.3336, 0.5524], ["Si", 0.6669, 0.6666, 0.5521], ["Si", 0.8336, 0.9993, 0.5519], ["Si", 0.6683, 0.1675, 0.5523], ["Si", 0.8328, 0.5009, 0.552], ["Si", 0.9994, 0.8326, 0.5523], ["Si", 0.001, 0.334, 0.552], ["C", 0.1667, 0.5, 0.5383], ["C", 0.3333, 0.8333, 0.5383], ["C", 0.1667, 1.0, 0.5383], ["C", 0.3333, 0.3333, 0.5383], ["C", 0.5, 0.6667, 0.5383], ["C", 0.5, 0.1667, 0.5383], ["C", 0.6667, 0.5, 0.5383], ["C", 0.8333, 0.8333, 0.5383], ["C", 0.6667, 1.0, 0.5383], ["C", 0.8333, 0.3333, 0.5383], ["C", 0.0, 0.6667, 0.5383], ["C", 0.0, 0.1667, 0.5383], ["Si", 0.1667, 0.5, 0.4962], ["Si", 0.3333, 0.8333, 0.4962], ["Si", 0.1667, 1.0, 0.4962], ["Si", 0.3333, 0.3333, 0.4962], ["Si", 0.5, 0.6667, 0.4962], ["Si", 0.5, 0.1667, 0.4962], ["Si", 0.6667, 0.5, 0.4962], ["Si", 0.8333, 0.8333, 0.4962], ["Si", 0.6667, 1.0, 0.4962], ["Si", 0.8333, 0.3333, 0.4962], ["Si", 0.0, 0.6667, 0.4962], ["Si", 0.0, 0.1667, 0.4962], ["C", 0.1667, 0.6667, 0.4823], ["C", 0.3333, 0.0, 0.4823], ["C", 0.1667, 0.1667, 0.4823], ["C", 0.3333, 0.5, 0.4823], ["C", 0.5, 0.8333, 0.4823], ["C", 0.5, 0.3333, 0.4823], ["C", 0.6667, 0.6667, 0.4823], ["C", 0.8333, 0.0, 0.4823], ["C", 0.6667, 0.1667, 0.4823], ["C", 0.8333, 0.5, 0.4823], ["C", 0.0, 0.8333, 0.4823], ["C", 0.0, 0.3333, 0.4823], ["Si", 0.1667, 0.6667, 0.4404], ["Si", 0.3333, 0.0, 0.4404], ["Si", 0.1667, 0.1667, 0.4404], ["Si", 0.3333, 0.5, 0.4404], ["Si", 0.5, 0.8333, 0.4404], ["Si", 0.5, 0.3333, 0.4404], ["Si", 0.6667, 0.6667, 0.4404], ["Si", 0.8333, 0.0, 0.4404], ["Si", 0.6667, 0.1667, 0.4404], ["Si", 0.8333, 0.5, 0.4404], ["Si", 0.0, 0.8333, 0.4404], ["Si", 0.0, 0.3333, 0.4404], ["C", 1.0, 0.5, 0.4265], ["C", 0.1667, 0.8333, 0.4265], ["C", 0.0, 0.0, 0.4265], ["C", 0.1667, 0.3333, 0.4265], ["C", 0.3333, 0.6667, 0.4265], ["C", 0.3333, 0.1667, 0.4265], ["C", 0.5, 0.5, 0.4265], ["C", 0.6667, 0.8333, 0.4265], ["C", 0.5, 1.0, 0.4265], ["C", 0.6667, 0.3333, 0.4265], ["C", 0.8333, 0.6667, 0.4265], ["C", 0.8333, 0.1667, 0.4265], ["Si", 1.0, 0.5, 0.3845], ["Si", 0.1667, 0.8333, 0.3845], ["Si", 0.0, 0.0, 0.3845], ["Si", 0.1667, 0.3333, 0.3845], ["Si", 0.3333, 0.6667, 0.3845], ["Si", 0.3333, 0.1667, 0.3845], ["Si", 0.5, 0.5, 0.3845], ["Si", 0.6667, 0.8333, 0.3845], ["Si", 0.5, 1.0, 0.3845], ["Si", 0.6667, 0.3333, 0.3845], ["Si", 0.8333, 0.6667, 0.3845], ["Si", 0.8333, 0.1667, 0.3845], ["C", 0.1667, 0.6667, 0.3705], ["C", 0.3333, 0.0, 0.3705], ["C", 0.1667, 0.1667, 0.3705], ["C", 0.3333, 0.5, 0.3705], ["C", 0.5, 0.8333, 0.3705], ["C", 0.5, 0.3333, 0.3705], ["C", 0.6667, 0.6667, 0.3705], ["C", 0.8333, 0.0, 0.3705], ["C", 0.6667, 0.1667, 0.3705], ["C", 0.8333, 0.5, 0.3705], ["C", 0.0, 0.8333, 0.3705], ["C", 0.0, 0.3333, 0.3705], ["H", 0.1667, 0.6667, 0.3468], ["H", 0.3333, 0.0, 0.3468], ["H", 0.1667, 0.1667, 0.3468], ["H", 0.3333, 0.5, 0.3468], ["H", 0.5, 0.8333, 0.3468], ["H", 0.5, 0.3333, 0.3468], ["H", 0.6667, 0.6667, 0.3468], ["H", 0.8333, 0.0, 0.3468], ["H", 0.6667, 0.1667, 0.3468], ["H", 0.8333, 0.5, 0.3468], ["H", 0.0, 0.8333, 0.3468], ["H", 0.0, 0.3333, 0.3468], ["Si", 0.0006, 0.5013, 0.9991], ["Si", 0.1673, 0.8548, 0.0025], ["Si", 0.0184, 0.0001, 0.0029], ["Si", 0.1699, 0.3302, 0.0018], ["Si", 0.3358, 0.674, 0.9989], ["Si", 0.3152, 0.1488, 0.0034], ["Si", 0.4926, 0.4987, 0.9998], ["Si", 0.6662, 0.831, 0.9993], ["Si", 0.5064, 0.005, 0.0005], ["Si", 0.6614, 0.332, 0.0001], ["Si", 0.8266, 0.6636, 1.0], ["Si", 0.841, 0.1663, 0.9986], ["C", 0.1664, 0.6748, 0.0118], ["C", 0.3414, 0.0007, 0.0166], ["C", 0.1663, 0.1696, 0.0182], ["C", 0.3308, 0.5042, 0.0141], ["C", 0.5025, 0.8364, 0.0138], ["C", 0.491, 0.3274, 0.0129], ["C", 0.6625, 0.6633, 0.014], ["C", 0.84, 0.9985, 0.0122], ["C", 0.673, 0.1698, 0.0134], ["C", 0.8314, 0.4987, 0.0131], ["C", 0.9915, 0.8251, 0.0161], ["C", 0.003, 0.3354, 0.0134], ["Si", 0.1666, 0.6689, 0.0552], ["Si", 0.3353, 0.9999, 0.0573], ["Si", 0.1665, 0.1676, 0.0581], ["Si", 0.3331, 0.5014, 0.0557], ["Si", 0.5003, 0.8335, 0.0555], ["Si", 0.4976, 0.3316, 0.0555], ["Si", 0.6657, 0.6659, 0.0556], ["Si", 0.8352, 0.9997, 0.0552], ["Si", 0.6684, 0.1674, 0.0554], ["Si", 0.833, 0.4995, 0.0553], ["Si", 0.9976, 0.831, 0.0571], ["Si", 0.0001, 0.3337, 0.0554], ["C", 0.1667, 0.5, 0.0697], ["C", 0.3333, 0.8333, 0.0697], ["C", 0.1667, 1.0, 0.0697], ["C", 0.3333, 0.3333, 0.0697], ["C", 0.5, 0.6667, 0.0697], ["C", 0.5, 0.1667, 0.0697], ["C", 0.6667, 0.5, 0.0697], ["C", 0.8333, 0.8333, 0.0697], ["C", 0.6667, 1.0, 0.0697], ["C", 0.8333, 0.3333, 0.0697], ["C", 0.0, 0.6667, 0.0697], ["C", 0.0, 0.1667, 0.0697], ["Si", 0.1667, 0.5, 0.1117], ["Si", 0.3333, 0.8333, 0.1117], ["Si", 0.1667, 1.0, 0.1117], ["Si", 0.3333, 0.3333, 0.1117], ["Si", 0.5, 0.6667, 0.1117], ["Si", 0.5, 0.1667, 0.1117], ["Si", 0.6667, 0.5, 0.1117], ["Si", 0.8333, 0.8333, 0.1117], ["Si", 0.6667, 1.0, 0.1117], ["Si", 0.8333, 0.3333, 0.1117], ["Si", 0.0, 0.6667, 0.1117], ["Si", 0.0, 0.1667, 0.1117], ["C", 0.1667, 0.6667, 0.1257], ["C", 0.3333, 0.0, 0.1257], ["C", 0.1667, 0.1667, 0.1257], ["C", 0.3333, 0.5, 0.1257], ["C", 0.5, 0.8333, 0.1257], ["C", 0.5, 0.3333, 0.1257], ["C", 0.6667, 0.6667, 0.1257], ["C", 0.8333, 0.0, 0.1257], ["C", 0.6667, 0.1667, 0.1257], ["C", 0.8333, 0.5, 0.1257], ["C", 0.0, 0.8333, 0.1257], ["C", 0.0, 0.3333, 0.1257], ["Si", 0.1667, 0.6667, 0.1676], ["Si", 0.3333, 0.0, 0.1676], ["Si", 0.1667, 0.1667, 0.1676], ["Si", 0.3333, 0.5, 0.1676], ["Si", 0.5, 0.8333, 0.1676], ["Si", 0.5, 0.3333, 0.1676], ["Si", 0.6667, 0.6667, 0.1676], ["Si", 0.8333, 0.0, 0.1676], ["Si", 0.6667, 0.1667, 0.1676], ["Si", 0.8333, 0.5, 0.1676], ["Si", 0.0, 0.8333, 0.1676], ["Si", 0.0, 0.3333, 0.1676], ["C", 1.0, 0.5, 0.1814], ["C", 0.1667, 0.8333, 0.1814], ["C", 0.0, 0.0, 0.1814], ["C", 0.1667, 0.3333, 0.1814], ["C", 0.3333, 0.6667, 0.1814], ["C", 0.3333, 0.1667, 0.1814], ["C", 0.5, 0.5, 0.1814], ["C", 0.6667, 0.8333, 0.1814], ["C", 0.5, 1.0, 0.1814], ["C", 0.6667, 0.3333, 0.1814], ["C", 0.8333, 0.6667, 0.1814], ["C", 0.8333, 0.1667, 0.1814], ["Si", 1.0, 0.5, 0.2234], ["Si", 0.1667, 0.8333, 0.2234], ["Si", 0.0, 0.0, 0.2234], ["Si", 0.1667, 0.3333, 0.2234], ["Si", 0.3333, 0.6667, 0.2234], ["Si", 0.3333, 0.1667, 0.2234], ["Si", 0.5, 0.5, 0.2234], ["Si", 0.6667, 0.8333, 0.2234], ["Si", 0.5, 1.0, 0.2234], ["Si", 0.6667, 0.3333, 0.2234], ["Si", 0.8333, 0.6667, 0.2234], ["Si", 0.8333, 0.1667, 0.2234], ["C", 0.1667, 0.6667, 0.2374], ["C", 0.3333, 0.0, 0.2374], ["C", 0.1667, 0.1667, 0.2374], ["C", 0.3333, 0.5, 0.2374], ["C", 0.5, 0.8333, 0.2374], ["C", 0.5, 0.3333, 0.2374], ["C", 0.6667, 0.6667, 0.2374], ["C", 0.8333, 0.0, 0.2374], ["C", 0.6667, 0.1667, 0.2374], ["C", 0.8333, 0.5, 0.2374], ["C", 0.0, 0.8333, 0.2374], ["C", 0.0, 0.3333, 0.2374], ["H", 0.1667, 0.6667, 0.2612], ["H", 0.3333, 0.0, 0.2612], ["H", 0.1667, 0.1667, 0.2612], ["H", 0.3333, 0.5, 0.2612], ["H", 0.5, 0.8333, 0.2612], ["H", 0.5, 0.3333, 0.2612], ["H", 0.6667, 0.6667, 0.2612], ["H", 0.8333, 0.0, 0.2612], ["H", 0.6667, 0.1667, 0.2612], ["H", 0.8333, 0.5, 0.2612], ["H", 0.0, 0.8333, 0.2612], ["H", 0.0, 0.3333, 0.2612], ["Ti", 0.135, 0.9421, 0.7352], ["O", 0.1392, 0.7753, 0.7192], ["N", 0.2652, 0.5071, 0.8557], ["Sm", 0.817, 0.4348, 0.8654], ["Sm", 0.1016, 0.429, 0.6722], ["Sm", 0.6176, 0.4756, 0.6757], ["Sm", 0.1898, 0.1355, 0.801], ["O", 0.1518, 0.8197, 0.6448], ["O", 0.6309, 0.9755, 0.9111], ["O", 0.2861, 0.058, 0.7063], ["O", 0.0828, 0.258, 0.7066], ["O", 0.6472, 0.6982, 0.698], ["O", 0.7188, 0.8871, 0.7605], ["O", 0.6452, 0.2143, 0.8866], ["O", 0.0941, 0.9069, 0.7762], ["O", 0.6518, 0.1624, 0.8186], ["Sm", 0.8248, 0.9107, 0.6756], ["Sm", 0.996, 0.6892, 0.8], ["Ti", 0.5982, 0.0455, 0.7315], ["O", 0.3322, 0.6808, 0.9626], ["O", 0.6093, 0.4068, 0.8496], ["Sm", 0.0015, 0.6853, 0.9318], ["O", 0.8285, 0.6697, 0.9634], ["Sm", 0.6728, 0.6602, 0.7452], ["O", 0.6586, 0.6704, 0.898], ["Sm", 0.4453, 0.9475, 0.807], ["Sm", 0.9768, 0.6559, 0.6799], ["O", 0.4673, 0.8757, 0.7046], ["Sm", 0.3435, 0.9474, 0.6727], ["O", 0.9882, 0.5092, 0.6424], ["Sm", 0.3128, 0.7442, 0.7425], ["O", 0.7621, 0.0469, 0.7041], ["O", 0.1665, 0.0944, 0.8552], ["O", 0.7992, 0.5853, 0.7152], ["Sm", 0.8816, 0.2634, 0.8012], ["O", 0.6072, 0.8571, 0.8218], ["Sm", 0.4654, 0.6962, 0.6752], ["O", 0.7728, 0.1799, 0.7559], ["O", 0.0873, 0.2574, 0.9116], ["Sm", 0.978, 0.8823, 0.8662], ["O", 0.3839, 0.3745, 0.8133], ["O", 0.3248, 0.0287, 0.9132], ["Sm", 0.4166, 0.1469, 0.8698], ["O", 0.4098, 0.339, 0.9], ["Sm", 0.2749, 0.3988, 0.7365], ["Sm", 0.6817, 0.0432, 0.8621], ["Sm", 0.7271, 0.2022, 0.6704], ["O", 0.1862, 0.3247, 0.6426], ["O", 0.1889, 0.6697, 0.9101], ["Sm", 0.4031, 0.8746, 0.9267], ["O", 0.011, 0.5042, 0.9625], ["O", 0.6497, 0.3356, 0.9639], ["O", 0.5292, 0.0133, 0.6435], ["O", 0.8231, 0.6704, 0.6461], ["Sm", 0.1991, 0.1333, 0.9303], ["O", 0.848, 0.4524, 0.789], ["O", 0.3438, 0.1481, 0.6445], ["O", 0.0037, 0.8982, 0.915], ["O", 0.8746, 0.1671, 0.6432], ["Sm", 0.3008, 0.5261, 0.8038], ["O", 0.1172, 0.3348, 0.7794], ["Ti", 0.7576, 0.8771, 0.7988], ["N", 0.9982, 0.6806, 0.8499], ["Sm", 0.9281, 0.0987, 0.7408], ["Sm", 0.7086, 0.2059, 0.9346], ["O", 0.6678, 0.344, 0.6435], ["O", 0.2548, 0.1714, 0.7524], ["Ti", 0.434, 0.2298, 0.728], ["Sm", 0.4849, 0.5134, 0.8649], ["O", 0.9022, 0.2848, 0.8514], ["O", 0.2651, 0.5687, 0.7062], ["O", 0.2958, 0.6506, 0.6425], ["Sm", 0.2191, 0.6949, 0.8608], ["Sm", 0.1877, 0.1616, 0.6761], ["O", 0.4297, 0.6126, 0.76], ["O", 0.8285, 0.4854, 0.9131], ["O", 0.904, 0.4132, 0.696], ["O", 0.4928, 0.5225, 0.6436], ["O", 0.8609, 0.0007, 0.8736], ["Sm", 0.6171, 0.4866, 0.9308], ["O", 0.0121, 1.0, 0.6439], ["O", 0.2325, 0.7074, 0.7994], ["O", 0.4147, 0.92, 0.8612], ["Sm", 0.5688, 0.3245, 0.8034], ["O", 0.8506, 0.163, 0.9626], ["N", 0.5893, 0.2007, 0.7119], ["Sm", 0.7756, 0.8859, 0.9228], ["O", 0.6588, 0.826, 0.9639], ["O", 0.7813, 0.7188, 0.7967], ["Sm", 0.1772, 0.4702, 0.9364], ["O", 0.3751, 0.1086, 0.8166], ["O", 0.5067, 0.0241, 0.9645], ["Sm", 0.0871, 0.2563, 0.8652], ["O", 0.9255, 0.0553, 0.8034], ["O", 0.6495, 0.8331, 0.6424], ["O", 0.48, 0.4951, 0.9642], ["N", 0.9845, 0.9368, 0.7159], ["O", 0.5726, 0.39, 0.7548], ["N", 0.4094, 0.3501, 0.7035], ["Sm", 0.7867, 0.394, 0.7386], ["N", 0.4489, 0.9816, 0.7575], ["O", 0.1811, 0.3032, 0.9666], ["N", 0.1669, 0.004, 0.9767]]}, "definitions": "The barrier for holes is the channel's valence edge less the insulator's, and that for electrons is the insulator's conduction edge less the channel's. By our own rule, the glass's valence edge passes over one filled level for every 20 anions, which in oxides usually puts it 0.2 to 0.7 eV under the highest, and with nitrogen can put it further. Its conduction edge passes over up to as many empty levels that are spread over fewer than ten atoms.", "notes_on_the_results": {"caveats": ["Half or more of this design's stacks partly crystallised, so its mean barriers aren't those of a wholly amorphous insulator."]}, "run_times": ["r²SCAN and HSE06 on the channel's crystal in our DFT code (8 atoms): 8 s on 16 vCPUs (Intel Xeon).", "melt, quench and vibrations of the glass with PET-MAD, 6 runs (99 atoms): 1,243 to 2,421 s each on 4 vCPUs (AMD EPYC, Intel Xeon).", "r²SCAN relaxation of the glass in our DFT code, 6 runs (99 atoms): 247 to 1,039 s each on 16 vCPUs (AMD EPYC, Intel Xeon).", "levels of the glass in our DFT code, once with HSE06 and twice with dielectric-dependent PBE0, 6 runs (99 atoms): 395 to 1,073 s each on 16 vCPUs (Intel Xeon).", "melt and quench of the insulator on the channel with PET-MAD, 10 runs (271 atoms): 730 to 1,606 s each on 16 vCPUs (AMD EPYC, Intel Xeon).", "r²SCAN relaxation of the stack in our DFT code, 10 runs (367 atoms): 254 to 468 s each on 16 vCPUs (AMD EPYC, Intel Xeon)."]}